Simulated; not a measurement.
{"formula": "Cu5Au6In", "space_group": "P2/m", "property": "relaxed structure and formation energy", "method": {"name": "r²SCAN", "program": "dft", "known_error": "On alloys and other crystals with few anions or none in our tests, it missed measured formation enthalpies by 0.05 eV per atom and volumes by 1.5% on average. Its competing phases and elements may have used any of our builds. Put on one zero, their energies agreed within 0.13 meV per atom in nine of ten, but about one magnetic run in fifty ended in another state."}, "notes": ["A learned potential took the relaxation's first steps, and DFT finished it. No distortion of lower symmetry was looked for, except any that an order of spins or orbitals brings, so the crystal may be unstable against one.", "The values with spin–orbit coupling rest on a further run, with no atom moved. All the others leave it out.", "The hull is built from a list of measured and predicted phases of these elements, in the same method. Most of those were relaxed by a learned potential and then loosely by DFT, which in a few left the potential's cell as it was.", "In our tests the cohesive energies of 22 transition metals missed by 0.4 eV per atom on average, and a compound carries its elements' errors in proportion.", "The states at the Fermi level are averaged over about 0.1 eV.", "A label such as Cu1 counts that element's sites, in the structure's order.", "The formation energy is relative to fcc Cu, fcc Au and tetragonal In.", "Our list of phases has no other structure of this formula, so none was compared."], "structure": {"cell": {"a": 4.589, "b": 5.895, "c": 6.907, "beta": 100.1}, "sites": [["Cu", "1a", 0, 0, 0], ["Cu", "2m", 0.2999, 0, 0.6782], ["Cu", "2n", 0.3086, 0.5, 0.6732], ["Au", "2j", 0.5, 0.2387, 0], ["Au", "4o", 0.2025, 0.2452, 0.3513], ["In", "1b", 0, 0.5, 0]], "relaxed_in": "r²SCAN", "before_relaxation": {"source": "a calculated one from the Alexandria database", "space_group": "P2/m", "cell": {"a": 4.685, "b": 5.938, "c": 6.948, "beta": 98.59}, "sites": [["Cu", "1a", 0, 0, 0], ["Cu", "2m", 0.2983, 0, 0.6797], ["Cu", "2n", 0.3079, 0.5, 0.6742], ["Au", "2j", 0.5, 0.2398, 0], ["Au", "4o", 0.2041, 0.2456, 0.3519], ["In", "1b", 0, 0.5, 0]]}}, "values": {"formation_energy_eV_per_atom": -0.065, "energy_above_hull_meV_per_atom": 27, "cohesive_energy_eV_per_atom": 3.6, "band_gap_eV": 0.0, "states_at_fermi_level_per_eV_per_atom": 0.29, "unenhanced_sommerfeld_coefficient_mJ_per_K2_per_mol_of_atoms": 0.68, "density_g_per_cm3": 14.57, "volume_Å3_per_atom": 15.33, "magnetic_order": "none", "formation_energy_with_spin_orbit_eV_per_atom": -0.075, "band_gap_with_spin_orbit_eV": 0.0, "states_at_fermi_level_with_spin_orbit_per_eV_per_atom": 0.29, "dimensions_of_bonding": 3, "is_polar": false, "nearest_neighbours_Å": {"Cu–Au": 2.65, "Au–In": 2.76}, "neighbours": {"Cu1": "8 Au (4 at 2.69 and 4 at 2.84 Å), 2 Cu at 2.81 Å and 2 In at 2.95 Å [cuboctahedron]", "Cu2": "8 Au at 2.65 to 2.74 Å and 3 Cu (1 at 2.81 and 2 at 2.95 Å)", "Cu3": "8 Au at 2.66 to 2.77 Å, 1 In at 2.87 Å and 2 Cu at 2.95 Å", "Au1": "6 Cu (2 at 2.66, 2 at 2.69 and 2 at 2.75 Å), 2 In at 2.76 Å and 4 Au (1 at 2.81, 2 at 2.99 and 1 at 3.08 Å) [cuboctahedron]", "Au2": "7 Cu at 2.65 to 2.84 Å, 1 In at 2.87 Å and 5 Au at 2.89 to 3.12 Å", "In": "8 Au (4 at 2.76 and 4 at 2.87 Å) and 4 Cu (2 at 2.87 and 2 at 2.95 Å) [cuboctahedron]"}, "lowest_mixture_of_other_formulas": [{"formula": "CuAu", "space_group": "P4/mmm", "share_of_atoms": 0.833, "formation_energy_eV_per_atom": -0.055, "structure_is_from": "the Materials Project"}, {"formula": "AuIn", "space_group": "Cmcm", "share_of_atoms": 0.167, "formation_energy_eV_per_atom": -0.28, "structure_is_from": "our own calculations"}], "energy_above_that_mixture_meV_per_atom": 27}, "notes_on_the_results": {"notes": ["The relaxed crystal is itself among the listed phases, one from Alexandria.", "No lower state came from starting with parallel spins."]}, "run_times": {"relaxation_and_ground_state": ["The learned potential PET-MAD, first guess at the structure, which DFT may not use (12 atoms): 12 s on 4 vCPUs (Intel Xeon).", "r²SCAN single point, 4 runs (12 atoms): from 21 s (54 k-points, spin-polarised) to 65 s (504 k-points) on 4 vCPUs (Intel Xeon), summing to 2.4 min.", "r²SCAN single point (12 atoms, 180 k-points, spin-polarised, light settings): 11 s on 16 vCPUs (Intel Xeon).", "r²SCAN relaxation (12 atoms, 210 k-points, 9 steps): 59 s on 4 vCPUs (AMD EPYC 9R45).", "r²SCAN relaxation (12 atoms, 504 k-points, 8 steps): 5 s on one H100 GPU.", "r²SCAN single point with band energies (12 atoms, 270 k-points, bands at 348 k-points): 36 s on 16 vCPUs (AMD EPYC).", "r²SCAN single point with density of states (12 atoms, 112 k-points, 896-point k-mesh for the density of states): 22 s on 4 vCPUs (AMD EPYC 9R45).", "r²SCAN+SOC single point with density of states (12 atoms, 112 k-points, 896-point k-mesh for the density of states): 55 s on 16 vCPUs (Intel Xeon).", "Together these used 43 vCPU-minutes and 5 s of an H100."]}}